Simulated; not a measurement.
{"formula": "ZrTa2Mn9", "space_group": "R-3m", "property": "Bader charges", "method": {"name": "r²SCAN, with Bader's analysis of the density", "program": "our DFT code", "known_error": "In our tests on over 100 crystals, our DFT code's and VASP's mean charges of an element differed by 0.01 e in the median, and by about 0.3 e at most, in perchlorates, where our DFT code's match a calculation with all the electrons."}, "notes": ["Sites are numbered by element in the order of the structure's list, and are given only where an element's atoms differ by 0.05 e or more.", "A Bader charge is not an oxidation state: in a salt it's usually smaller, and in an alloy it also counts how the atoms share the space.", "Our own script averages the atoms' charges, and gives any maximum of the density on a bond between two like atoms of a non-metal or metalloid to those atoms.", "Electrons between the atoms, as in an electride, count as an atom's unless the density has a maximum there.", "The values leave out spin–orbit coupling.", "The remaining notes are on the crystal's structure and ground state.", "r²SCAN can give a metal moments that are too large, or that the real one lacks, and can choose the wrong order.", "r²SCAN's large moments on Mn made several metals' volumes over 5% too large in our tests."], "caution": "The crystal's structure or ground state is in some doubt; see the notes after the results.", "values": {"mean_charges_e": {"Zr": 1.48, "Ta": 0.63, "Mn": -0.3}, "charges_of_unlike_sites_e": {"Mn1": -0.3, "Mn2": -0.33, "Mn3": -0.3}, "mean_basin_volumes_Å3": {"Zr": 15.1, "Ta": 17.1, "Mn": 14.0}}, "structure": {"cell": {"a": 5.018, "c": 24.196}, "sites": [["Zr", "3a", 0, 0, 0], ["Ta", "6c", 0, 0, 0.1421], ["Mn", "3b", 0, 0, 0.5], ["Mn", "6c", 0, 0, 0.3369], ["Mn", "18h", 0.1617, 0.8383, 0.2469]], "relaxed_in": "r²SCAN", "starting_structure": "a calculated one from the Alexandria database"}, "ground_state": {"method": "r²SCAN", "program": "our DFT code", "energy_above_hull_meV_per_atom": 66, "magnetic_order": "antiferromagnetic"}, "notes_on_the_results": {"notes": ["The remaining notes are on the crystal's structure and ground state.", "In its magnetic order, a distortion strains the crystal by up to 1.2% and shifts atoms by up to 0.08 Å, which is averaged out in the structure that is given."]}, "run_times": {"this_property": ["Our DFT code, r²SCAN single point with Bader charges (24 atoms, 270 k-points, spin-polarised): 1.8 min on 16 vCPUs (AMD EPYC)."]}}